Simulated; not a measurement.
{"formula": "KLiTe", "space_group": "P4/nmm", "property": "electric field gradients and quadrupole couplings", "method": {"name": "r²SCAN+rVV10", "program": "dft", "known_error": "In our tests on 74 crystals, 83 quadrupole couplings of various elements lay typically 10% from the measured ones, and within 25% four times in five, though small ones can be far off."}, "notes": ["The gradients are for atoms at rest. Vzz is the tensor's principal value of largest size. A coupling is the size of eQVzz/h, for the isotope's tabulated quadrupole moment Q (Stone, IAEA, INDC(NDS)-0833, 2021).", "Spin–orbit coupling is left out, which can move the gradients at and beside Te. In our tests it moved some heavy elements' by next to nothing, and Bi's in Bi₂Se₃ by over half.", "The remaining notes are on the crystal's structure and ground state.", "The gap in r²SCAN+rVV10 is typically 20 to 30% too narrow, by our tests.", "With spin–orbit coupling a gap in r²SCAN+rVV10 is usually too narrow, so it needn't be nearer the real one than the gap without."], "caution": "The crystal's structure or ground state is in some doubt; see the notes after the results.", "structure": {"origin_choice": 2, "cell": {"a": 4.806, "c": 7.647}, "sites": [["K", "2c", 0.25, 0.25, 0.3355], ["Li", "2a", 0.75, 0.25, 0], ["Te", "2c", 0.25, 0.25, 0.7999]], "relaxed_in": "r²SCAN+rVV10", "starting_structure": "a measured one from the Crystallography Open Database"}, "values": {"sites": {"K": {"Vzz_1e21_V_per_m2": 0.46, "asymmetry": 0.0, "isotope": "39K", "quadrupole_coupling_size_MHz": 0.676, "highest_NQR_line_MHz": 0.338}, "Li": {"Vzz_1e21_V_per_m2": 0.037, "asymmetry": 0.0, "Vzz_axis": "along c", "isotope": "7Li", "quadrupole_coupling_size_MHz": 0.036, "highest_NQR_line_MHz": 0.018}, "Te": {"Vzz_1e21_V_per_m2": 1.9, "asymmetry": 0.0}}}, "ground_state": {"method": "r²SCAN+rVV10", "program": "dft", "energy_above_hull_meV_per_atom": 0, "magnetic_order": "none"}, "notes_on_the_results": {"notes": ["The remaining notes are on the crystal's structure and ground state.", "Learned potentials relaxed some other structures of this formula and put them higher, and DFT didn't calculate them, so one may still be lower."]}, "run_times": {"this_property": ["r²SCAN+rVV10 single point with electric field gradients (6 atoms, 216 k-points): 6 s on 4 vCPUs (AMD EPYC)."]}}